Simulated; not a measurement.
{"formula": "Zr2Ni2P3", "space_group": "C2/m", "property": "plasma frequency and Fermi velocity", "method": {"name": "r²SCAN", "program": "The DFT code and BoltzTraP2 26.3.1", "known_error": "In our tests on 28 metals, its plasma frequencies missed the measured ones by 13% in the median and were mostly too high, most of all in the magnets Fe and FeSn, at 1.7 and 2.6 times the measured."}, "notes": ["BoltzTraP2 interpolated the bands from 2093 irreducible k-points. The sums over the Fermi surface are at 300 K, without spin–orbit coupling. The plasma frequency is Drude's, unscreened. All electrons are taken to have one mean free path λ, which isn't calculated. Correlations that make electrons heavier are left out."], "values": {"plasma_frequency_eV": 2.58, "rms_fermi_velocity_1e5_m_per_s": 3.24, "resistivity_times_mean_free_path_1e-16_ohm_m2": 26.3, "lowest_plasma_frequency_eV": 2.49, "highest_plasma_frequency_eV": 2.68, "resistivity_times_mean_free_path_along_best_axis_1e-16_ohm_m2": 23.0, "resistivity_times_mean_free_path_along_worst_axis_1e-16_ohm_m2": 29.5}, "structure": {"cell": {"a": 13.453, "b": 3.659, "c": 10.34, "beta": 124.09}, "sites": [["Zr", "4i", 0.1023, 0, 0.4492], ["Zr", "4i", 0.2384, 0, 0.8471], ["Ni", "4i", 0.0902, 0, 0.164], ["Ni", "4i", 0.4516, 0, 0.1862], ["P", "4i", 0.1073, 0, 0.9634], ["P", "4i", 0.3374, 0, 0.6874], ["P", "4i", 0.4098, 0, 0.3643]], "relaxed_in": "r²SCAN", "starting_structure": "a calculated one from the Alexandria database"}, "ground_state": {"method": "r²SCAN", "program": "dft", "energy_above_hull_meV_per_atom": 30, "magnetic_order": "none"}, "notes_on_the_results": {"notes": ["The plasma frequency is 2.68 eV at 17° from c, 2.56 at 17° from the normal to the bc plane and 2.49 along b, with a root mean square of 2.58. On their own k-mesh, these sums have 0.36 states per eV and atom at the Fermi level.", "The resistivity times λ is 23.0 × 10⁻¹⁶ Ω m² at 2° from c, 27.3 at 2° from the normal to the bc plane and 29.5 along b, with a harmonic mean of 26.3."]}, "run_times": {"this_property": ["r²SCAN single point with band energies, 8 runs (14 atoms, 216 k-points): from 11 s (bands at 111 k-points) to 35 s (bands at 1,047 k-points) on 16 vCPUs (AMD EPYC), summing to 3.6 min.", "BoltzTraP2, band interpolation and Boltzmann transport, 4 runs (14 atoms, 5 bands): from 2 s (111 irreducible k-points) to 19 s (2,093 irreducible k-points) on 4 vCPUs (AMD EPYC), summing to 27 s.", "Together these used 59 vCPU-minutes."]}}